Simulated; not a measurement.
{"formula": "Na2ZnSi2O6", "space_group": "Fdd2", "property": "lattice thermal conductivity", "of": {"temperature_K": 300}, "method": {"name": "the phonons' Boltzmann equation with three-phonon, four-phonon and isotope scattering, and wave-like tunnelling between branches, on forces from r²SCAN", "program": "The DFT code, phono3py 4.13 and FourPhonon 1.3, with our own scripts for the force constants", "known_error": "In our test of r²SCAN near 300 K on 44 crystals that are bonded in three dimensions, it lay typically 13% above single crystals' measured values and 50% above polycrystals', and one in ten was off by a factor of 2."}, "notes": ["The conductivity is a mean over directions, for the perfect lattice as it is at 0 K, whether or not that survives to this temperature.", "The force constants were fitted to the forces in 70 randomly displaced supercells, with Born charges found by perturbation theory with r²SCAN.", "The strongest bonds set the cubic forces' share, which says little of a loosely held atom.", "The carriers' medians are weighted by the heat that each mode carries, and that of the free path needn't be the product of the other two. These medians follow whichever modes still carry the heat, so more scattering can raise them.", "Branches are counted from the lowest at each wavevector.", "The phonons' mesh has 300 wavevectors, and a listed mode's share of the heat is that of all its equivalent wavevectors together. The modes nearest Γ also stand for the longer waves that the mesh misses, so their shares, and those of the lowest frequencies, depend on the mesh. The four-phonon rates are sampled at random, so the lifetime and share of a mode that is scattered mostly that way can be far off.", "Tunnelling between branches is in the conductivity, and is left out of the shares of the heat and of the medians.", "An element's sites are numbered in the order in which the structure lists them.", "Wavevectors q are in the reciprocal axes of the conventional cell.", "The remaining notes are on the crystal's structure and ground state.", "The gap in r²SCAN is typically 20 to 30% too narrow, by our tests."], "values": {"conductivity_W_per_m_K": 2.6, "conductivity_by_axis_W_per_m_K": {"a": 2.7, "b": 2.6, "c": 2.5}, "isotopically_pure_conductivity_W_per_m_K": 2.6, "conductivity_in_100_nm_grains_W_per_m_K": 2.0, "conductivity_by_axis_within_one_100_nm_grain_W_per_m_K": {"a": 2.3, "b": 1.6, "c": 2.2}, "frequency_below_which_heat_is_carried_in_100_nm_grains_cm-1": {"50%": 68, "90%": 350}, "percent_of_heat_by_the_lowest_three_branches_in_100_nm_grains": 59, "lattice_thermal_diffusivity_mm2_per_s": 1.1, "isochoric_heat_capacity_MJ_per_m3_K": 2.28, "heat_carriers": {"median_free_path_nm": 21, "median_speed_km_per_s": 3.2, "median_lifetime_ps": 7.3, "percent_of_heat_capacity_that_carries_half_the_heat": 0.53}, "frequency_below_which_heat_is_carried_cm-1": {"50%": 53, "90%": 284}, "percent_of_heat_by_frequency_cm-1": {"0 to 50": 47, "50 to 100": 28, "100 to 150": 7, "150 to 200": 4, "200 to 250": 2, "250 to 300": 3, "300 to 350": 1, "350 to 400": 2, "400 to 450": 2, "over 450": 4}, "percent_of_heat_by_branch": {"1": 26, "2": 27, "3": 16, "4": 4, "5": 3, "6": 2, "7 to 66": 22}, "modes_that_carry_the_most_heat": [{"branch": 1, "at": "q = (0, 1/3, 0)", "equivalent_wavevectors": 2, "frequency_cm-1": 20, "speed_km_per_s": 3.8, "lifetime_ps": 120, "percent_of_heat": 7.5}, {"branch": 2, "at": "q = (0, 1/3, 0)", "equivalent_wavevectors": 2, "frequency_cm-1": 21, "speed_km_per_s": 4.1, "lifetime_ps": 79, "percent_of_heat": 6.1}, {"branch": 3, "at": "q = (0, 1/3, 1/5)", "equivalent_wavevectors": 4, "frequency_cm-1": 61, "speed_km_per_s": 5.8, "lifetime_ps": 7.3, "percent_of_heat": 3.9}, {"branch": 2, "at": "q = (1/5, 0, 1/5)", "equivalent_wavevectors": 4, "frequency_cm-1": 48, "speed_km_per_s": 3.5, "lifetime_ps": 17, "percent_of_heat": 3.2}, {"branch": 1, "at": "q = (1/5, 0, 0)", "equivalent_wavevectors": 2, "frequency_cm-1": 36, "speed_km_per_s": 3.6, "lifetime_ps": 23, "percent_of_heat": 3.1}, {"branch": 3, "at": "q = (0, 1/3, 0)", "equivalent_wavevectors": 2, "frequency_cm-1": 30, "speed_km_per_s": 5.7, "lifetime_ps": 21, "percent_of_heat": 3.0}, {"branch": 2, "at": "q = (1/5, 1/3, 0)", "equivalent_wavevectors": 4, "frequency_cm-1": 41, "speed_km_per_s": 3.6, "lifetime_ps": 10, "percent_of_heat": 2.3}, {"branch": 2, "at": "q = (0, 1/3, 1/5)", "equivalent_wavevectors": 4, "frequency_cm-1": 39, "speed_km_per_s": 3.5, "lifetime_ps": 11, "percent_of_heat": 2.2}], "heat_capacity_weighted_anharmonic_linewidth_percent_of_frequency": 3.5, "cubic_forces_at_classical_thermal_displacements_percent_of_harmonic": 16, "four_phonon_percent_of_heat_carrying_phonons_scattering": 19, "tunnelling_percent_of_conductivity": 22}, "structure": {"cell": {"a": 7.11, "b": 21.394, "c": 7.393}, "sites": [["Na", "16b", 0.0178, 0.1726, 0], ["Zn", "8a", 0, 0, 0.0242], ["Si", "16b", 0.0357, 0.1668, 0.548], ["O", "16b", 0.0275, 0.2677, 0.1326], ["O", "16b", 0.0473, 0.4216, 0.6524], ["O", "16b", 0.0963, 0.1184, 0.7143]], "relaxed_in": "r²SCAN", "starting_structure": "a measured one from the Crystallography Open Database"}, "ground_state": {"method": "r²SCAN", "program": "dft", "energy_above_hull_meV_per_atom": 0, "magnetic_order": "none"}, "notes_on_the_results": {"notes": ["The conductivity would be 24% higher without four-phonon scattering, and 3% higher in the relaxation-time approximation.", "Our own correction for the longest sound waves, which phono3py's mesh samples poorly, gives 8% of the conductivity.", "The grains' walls are taken to scatter every phonon. The conductivity in grains includes 0.57 W/(m K) of tunnelling, which was calculated again with the walls' scattering added to the modes' widths. The values by axis within one grain include tunnelling.", "Tunnelling isn't calculated again for the mean values without four-phonon scattering and with one isotope of each element, but is held at 0.56 W/(m K).", "By the fitted force constants, the lowest optical mode at Γ is 78 cm⁻¹, with 66% of its kinetic energy on O (49% on O3 and 15% on O1) and 27% on Na; and the lowest mode of the waves that double the cell, at the zone-boundary point q = (0, 1, 0), is 55 cm⁻¹, with 39% of its kinetic energy on O (20% on O3 and 11% on O2), 22% on Si, 20% on Zn and 19% on Na. A mode can be low because its atoms are heavy, so these shares needn't show which atom is held most loosely.", "A separate calculation of its harmonic spectrum, by frozen waves, found no imaginary mode at its own wavevectors."]}, "run_times": {"this_property": ["Drawing of randomly displaced supercells: 3 s on 4 vCPUs (AMD EPYC).", "r²SCAN single point, 72 runs: from 8 s (110 atoms, 2 k-points) to 31 s (110 atoms, 2×2×2 k-mesh) on 16 vCPUs (AMD EPYC), summing to 19 min.", "r²SCAN single point, 2 runs (88 atoms, 2 k-points): 17 to 18 s each on 4 vCPUs (AMD EPYC).", "r²SCAN DFPT permittivity and Born charges with their ground state (22 atoms, 48 k-points, further k-points of its own for the field's response): 25 s on 4 vCPUs (AMD EPYC 9R45).", "phono3py and FourPhonon, phonon Boltzmann transport with three-phonon scattering and randomly sampled four-phonon processes, after a fit of force constants to given forces (22 atoms, 300 three-phonon q-points): 7.7 min on 16 vCPUs (AMD EPYC).", "Together these used 7.3 vCPU-hours."]}}